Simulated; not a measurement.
{"formula": "Sc2Ge2O7", "space_group": "Fd-3m", "property": "band gap under pressure", "method": {"name": "r²SCAN, from cells of slightly less and more volume with the shape and atoms relaxed, at 0 K", "program": "dft", "known_error": "In our tests of r²SCAN on nine mostly stiff crystals without moments, the gap's dE/d ln V was on average 1.0 eV from the measured one and its dE/dP 7 meV per GPa, though a soft crystal's error per GPa can be many times that."}, "notes": ["The remaining notes are on the crystal's structure and ground state.", "The gap in r²SCAN is typically 20 to 30% too narrow, by our tests."], "values": {"gap_slope_with_pressure_meV_per_GPa": 16.9, "gap_slope_with_log_volume_eV": -3.97, "least_direct_gap_slope_with_log_volume_eV": -4.15, "hydrostatic_bulk_modulus_GPa": 235}, "structure": {"origin_choice": 2, "cell": {"a": 9.607}, "sites": [["Sc", "16c", 0, 0, 0], ["Ge", "16d", 0.5, 0.5, 0.5], ["O", "8a", 0.125, 0.125, 0.125], ["O", "48f", 0.4181, 0.125, 0.125]], "relaxed_in": "r²SCAN", "starting_structure": "a calculated one from the Materials Project"}, "ground_state": {"method": "r²SCAN", "program": "dft", "energy_above_hull_meV_per_atom": 0, "band_gap_eV": 4.26, "magnetic_order": "none"}, "notes_on_the_results": {"notes": ["With 2% less and more volume (steps of 0.02 in ln V), and the shape and atoms relaxed, the pressure changes by +4.90 and −4.49 GPa, which is a bulk modulus of 235 GPa.", "The r²SCAN gap changes by +79 meV when squeezed and by −80 meV when stretched, so dE/d ln V is −3.97 eV and dE/dP is 16.9 meV per GPa.", "The least direct gap changes by +83 meV when squeezed and by −83 meV when stretched, so its dE/d ln V is −4.15 eV and its dE/dP is 17.7 meV per GPa."]}, "run_times": {"this_property": ["r²SCAN relaxation in a fixed cell, 3 runs (22 atoms, 6×6×6 k-mesh): from 6 s (1 step) to 9 s (3 steps) on 16 vCPUs (AMD EPYC), summing to 23 s.", "r²SCAN single point with band energies, 3 runs (22 atoms, 4×4×4 k-mesh, bands at 26 k-points): 7 s each on 4 vCPUs (AMD EPYC), summing to 21 s.", "Together these used 7.5 vCPU-minutes."]}}